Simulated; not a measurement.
{"formula": "BaCaSe2", "space_group": "P6_3/mmc", "property": "Bader charges", "method": {"name": "r²SCAN+rVV10, with Bader's analysis of the density", "program": "our DFT code", "known_error": "In our tests on over 100 crystals, our DFT code's and VASP's mean charges of an element differed by 0.01 e in the median, and by about 0.3 e at most, in perchlorates, where our DFT code's match a calculation with all the electrons."}, "notes": ["A Bader charge is not an oxidation state: in a salt it's usually smaller, and in an alloy it also counts how the atoms share the space.", "Our own script averages the atoms' charges, and gives any maximum of the density on a bond between two like atoms of a non-metal or metalloid to those atoms.", "The remaining notes are on the crystal's structure and ground state.", "The gap in r²SCAN+rVV10 is typically 20 to 30% too narrow, by our tests."], "structure": {"cell": {"a": 4.357, "c": 14.788}, "sites": [["Ba", "2c", "1/3", "2/3", 0.25], ["Ca", "2a", 0, 0, 0], ["Se", "4f", "1/3", "2/3", 0.6109]], "relaxed_in": "r²SCAN+rVV10", "starting_structure": "a calculated one from the Alexandria database"}, "values": {"mean_charges_e": {"Ba": 1.4, "Ca": 1.51, "Se": -1.46}, "mean_basin_volumes_Å3": {"Ba": 28.2, "Ca": 14.3, "Se": 39.5}}, "ground_state": {"method": "r²SCAN+rVV10", "program": "our DFT code", "energy_above_hull_meV_per_atom": 59, "magnetic_order": "none"}, "run_times": {"this_property": ["Our DFT code, r²SCAN+rVV10 single point with Bader charges (8 atoms, 243 k-points): 14 s on 4 vCPUs (AMD EPYC)."]}}